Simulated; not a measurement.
{"formula": "GeTe", "space_group": "R3m", "property": "a dopant's or impurity's charge states, levels and formation energy", "of": {"defect": "Mn on Ge's site"}, "series": ["Guests on Ge's site in GeTe (R3m)", "Mn on Ge's site in different crystals"], "results": {"r²SCAN+rVV10": {"method": {"name": "r²SCAN+rVV10 supercell at one k-point, searched from several starting structures in PBEsol, corrected for its size, and set against HSE06's band edges, with the energies of the states that are stable or nearly so from a larger supercell of 100 atoms at four k-points", "program": "VASP 6.6.1 for the supercells and the alignment of the band edges, and our DFT code for the host's permittivities, gap in HSE06 and competing phases, with our own scripts for the search, the relaxations and the size correction", "known_error": "As it's run here, against 45 measured levels of 3d metals on a site (19 in Si or Ge), this method was 0.21 eV off on average, or 17% of the gap (101% at worst), and mostly too high, where guessing mid-gap is 24% off. Any that it didn't find in the gap (8) count as at its edge. That missed our pass mark, since it often mistook the change from one guest to another. As it's run here, 30 levels of 3d metals were 0.19 eV from measured ones on average, or 22% of their mean depth, and mostly too high. Any that it didn't find in the gap (1) count as at its edge. For impurities of all sorts it missed our pass mark in Ge, since it lacked over a fifth of the levels and it often mistook the change from one guest to another: 29 levels were 24% of the gap off on average, and mostly too high. The tests of the method as it's run here weren't blind: the calculation, and our rules for which values count, were refined after results on those cases had been seen, though nothing was fitted to them. With earlier builds and no larger supercell, a blind test passed our mark on 28 levels of Ti to Cu, nearly all in tetrahedral semiconductors, whose depths were 0.18 eV from measured ones on average (21% of the mean depth), though both in gaps of over 3.5 eV were 0.8 eV too high. Formation energies were checked only for 8 interstitial 3d metals in Si, and were 0.43 eV (16%) from measured ones on average, and mostly too low.", "formation_energies": "They are VASP's, all lowered by 0.01 eV, which is our DFT code's difference from it on single points at a charge of 0, each with its own elements. That is because VASP's PAW files here are lighter."}, "values": {"host_band_gap_in_HSE06_eV": 0.72, "stable_charges": [0], "transition_levels": [], "formation_energy_with_fermi_level_at_valence_band_top_eV": {"0": 0.41, "-1": 1.38}, "formation_energy_with_fermi_level_in_mid_gap_eV": 0.41, "growth_for_these_energies": {"favours_the_defect": "most", "chemical_potentials_from_elements_at_0_K_eV": {"Mn": -1.23, "Ge": 0.0}, "in_equilibrium_with": ["elemental Ge", "solid MnGe₂Te₄ from Alexandria"]}, "unpaired_electrons": {"0": 5}}, "bader_charges": {"method": "Bader's partition of r²SCAN+rVV10's density in our DFT code, on VASP's structures and spins, in units of e. They are usually much smaller than formal charges.", "by_the_cell's_charge": {"0": {"guest": 0.98, "atom_that_it_replaces": 0.39, "nearest_neighbours": [{"element": "Te", "count": 6, "mean_charge": -0.5, "in_the_perfect_crystal": -0.39}]}}}, "second_code": {"method": "Our DFT code repeated the stable states in r²SCAN+rVV10 as single points on VASP's structures and spins, with its own PAW files and its own energies of the elements. It then searched each for a lower electronic state, with the spin free and the atoms held. The structures, the band edges, any change in a larger supercell and any hydrogen-like estimate are taken from the first calculation, so those aren't checked.", "formation_energy_from_the_elements_in_mid_gap": {"VASP_eV": -0.82, "dft_eV": -0.82, "difference_as_percent": -0.6}, "search_by_charge": {"0": "It found no state more than 0.05 eV lower."}}}, "HSE06": {"method": {"name": "HSE06 supercell at one k-point, with the atoms relaxed from where r²SCAN+rVV10 left them after a search in PBEsol, and corrected for its size, with r²SCAN+rVV10's changes of energy in a larger supercell of 100 atoms at four k-points", "program": "Our DFT code, after the semilocal runs in VASP 6.6.1, with our own scripts for the search, the relaxations and the size correction", "known_error": "As it's run here, against 45 measured levels of 3d metals on a site (19 in Si or Ge), this method was 0.18 eV off on average, or 16% of the gap (101% at worst), where guessing mid-gap is 24% off. Any that it didn't find in the gap (7) count as at its edge. That missed our pass mark, since it often mistook the change from one guest to another. As it's run here, 30 levels of 3d metals were 0.18 eV from measured ones on average, or 21% of their mean depth. Any that it didn't find in the gap (5) count as at its edge. For impurities of all sorts it missed our pass mark in Ge, since it lacked over a fifth of the levels and it often mistook the change from one guest to another: 30 levels were 24% of the gap off on average, and mostly too high. The tests of the method as it's run here weren't blind: the calculation, and our rules for which values count, were refined after results on those cases had been seen, though nothing was fitted to them."}, "values": {"host_band_gap_eV": 0.72, "stable_charges": [0], "transition_levels": []}}, "DD-RSH-CAM": {"method": {"name": "DD-RSH-CAM supercell at one k-point, with the atoms relaxed from where r²SCAN+rVV10 left them after a search in PBEsol, and corrected for its size, with r²SCAN+rVV10's changes of energy in a larger supercell of 100 atoms at four k-points", "program": "Our DFT code, after the semilocal runs in VASP 6.6.1, with our own scripts for the search, the relaxations and the size correction", "known_error": "As it's run here, against 42 measured levels of 3d metals on a site (19 in Si or Ge), this method was 0.23 eV off on average, or 19% of the gap (89% at worst), where guessing mid-gap is 24% off. Any that it didn't find in the gap (7) count as at its edge. That missed our pass mark, since it often mistook the change from one guest to another. It gave no value for 3 more. As it's run here, 27 levels of 3d metals were 0.44 eV from measured ones on average, or 51% of their mean depth. We count that as a miss. Any that it didn't find in the gap (7) count as at its edge. It gave no value for 3 more, which may be the harder ones. For impurities of all sorts it missed our pass mark in Ge, since it lacked over a fifth of the levels and it often mistook the change from one guest to another: 30 levels were 23% of the gap off on average, and mostly too high. The tests of the method as it's run here weren't blind: the calculation, and our rules for which values count, were refined after results on those cases had been seen, though nothing was fitted to them."}, "values": {"host_band_gap_eV": 0.54, "stable_charges": [0], "transition_levels": []}}}, "formation_energy_from_the_elements_in_mid_gap": {"about": "The guest comes from its element at 0 K, and any atom that it replaces returns to its own, so no compound limits their chemical potentials. The Fermi level is in the middle of HSE06's gap, and each method has its own lowest charge there. The elements have r²SCAN's structures and magnetic orders in each method, but for weak moments and moves worth under 0.05 eV, and any change that r²SCAN found in a larger supercell is added in each. Unless it's noted otherwise, the r²SCAN and rev-vdW-DF2 values are VASP's, shifted by our DFT code's difference from it on single points in r²SCAN. The HSE06 value comes from the same code and supercells as its levels, with no dispersion forces. The rev-vdW-DF2 value comes from single points in VASP on r²SCAN's structures and spins, at each charge within 0.5 eV of the lowest in r²SCAN. HSE06's and rev-vdW-DF2's formation energies haven't been checked against measurements. HSE06's value rests on elemental Mn, and a hybrid is poorly suited to a magnetic metal.", "r²SCAN+rVV10": {"program": "VASP, shifted towards our DFT code", "charge": 0, "energy_eV": -0.82}, "HSE06": {"program": "our DFT code", "charge": 0, "energy_eV": -1.52, "by_charge_with_fermi_level_at_valence_band_top_eV": {"0": -1.52}}, "rev-vdW-DF2": {"program": "VASP, shifted towards our DFT code", "charge": 0, "energy_eV": 0.22}, "agreement": {"on_the_sign": "they disagree", "spread_eV": 1.74, "spread_as_percent_of_the_mean_size": 204}}, "explaining_quantities": {"about": "These are for the first supercell, and the charges that came out stable, except those whose energy is only an estimate. Each functional relaxes from the last one's structure, and stops once it's predicted to gain under 8 meV more (16 in r²SCAN, after its first step), so distances may be a few hundredths of an Å off its own minimum, or still the last one's. One k-point can split bonds that should be equal, by as much as 6% for a soft centre in a narrow gap, and so a splitting of that size doesn't show a real distortion. A guest's move off its site may be false too. Orbitals are Kohn–Sham ones at the supercell's one k-point, which misses the band edges, and count from that functional's own valence-band top with no correction for the cell's charge, so they aren't transition levels. The nearest atoms needn't all be bonded.", "host_band_edges_on_r²SCAN+rVV10's_structure_with_the_mean_potentials_aligned": {"r²SCAN+rVV10": {"valence_band_top_eV": 0.0, "conduction_band_bottom_eV": 0.52}, "HSE06": {"valence_band_top_eV": -0.11, "conduction_band_bottom_eV": 0.61}}, "host_static_permittivity_in_r²SCAN_principal_values": [39.2, 105.8, 105.8], "r²SCAN+rVV10": {"moments_and_shares": "within VASP's atomic spheres", "nearest_atoms_of_the_replaced_atom_Å": {"Te": [2.8, 2.86, 2.86, 3.17, 3.18, 3.23]}, "by_charge": {"0": {"nearest_atoms_Å": {"Te": [2.86, 2.87, 2.87, 3.03, 3.09, 3.09]}, "guest_off_its_site_Å": 0.15, "largest_move_of_a_host_atom_Å": 0.08, "the_cell's_moment_μB": 5, "moment_on_the_guest_μB": 4.37, "highest_filled_orbital": {"eV": -0.38, "percent_on_the_guest": 5}, "lowest_empty_orbital": {"eV": 0.71, "percent_on_the_guest": 10}}}}, "HSE06": {"moments_and_shares": "Hirshfeld's and Voronoi's, in our DFT code", "nearest_atoms_of_the_replaced_atom_Å": {"Te": [2.8, 2.86, 2.86, 3.18, 3.18, 3.23]}, "by_charge": {"0": {"nearest_atoms_Å": {"Te": [2.85, 2.87, 2.87, 3.04, 3.1, 3.1]}, "guest_off_its_site_Å": 0.14, "largest_move_of_a_host_atom_Å": 0.08, "the_cell's_moment_μB": 5, "moment_on_the_guest_μB": 4.59, "highest_filled_orbital": {"eV": -0.46, "percent_on_the_guest": 2}, "lowest_empty_orbital": {"eV": 0.97, "percent_on_the_guest": 10}}}}, "DD-RSH-CAM": {"moments_and_shares": "Hirshfeld's and Voronoi's, in our DFT code", "nearest_atoms_of_the_replaced_atom_Å": {"Te": [2.81, 2.87, 2.87, 3.17, 3.17, 3.22]}, "by_charge": {"0": {"nearest_atoms_Å": {"Te": [2.9, 2.92, 2.92, 3.05, 3.1, 3.1]}, "guest_off_its_site_Å": 0.14, "largest_move_of_a_host_atom_Å": 0.09, "the_cell's_moment_μB": 5, "moment_on_the_guest_μB": 4.73, "highest_filled_orbital": {"eV": -0.46, "percent_on_the_guest": 2}, "lowest_empty_orbital": {"eV": 0.76, "percent_on_the_guest": 10}}}}}, "structure": {"host": {"relaxed_in": "r²SCAN+rVV10", "relaxed_by": "our DFT code", "cell": {"a": 4.171, "c": 10.808}, "sites": [["Ge", "3a", 0, 0, 0], ["Te", "3a", 0, 0, 0.4678]], "starting_structure": "a calculated one from the Materials Project"}, "defect_in_r²SCAN+rVV10": {"supercell_vectors_Å": [[0.0, 0.0, -10.808], [10.428, 6.021, -3.603], [0.0, -12.042, -3.603]], "the_16_nearest_atoms_from_the_guest_by_charge_Å": {"0": [["Te", -2.06, -1.19, 1.59], ["Te", 0.01, 2.4, 1.58], ["Te", 2.09, -1.19, 1.57], ["Te", 2.02, 1.16, -1.94], ["Te", -0.01, -2.4, -1.94], ["Te", -2.08, 1.19, -1.94], ["Ge", 2.04, 3.61, 0.13], ["Ge", 4.15, -0.04, 0.13], ["Ge", -2.12, 3.59, 0.15], ["Ge", 2.05, -3.63, 0.15], ["Ge", -0.05, 2.38, -3.47], ["Ge", 2.04, -1.23, -3.48], ["Ge", -2.13, -3.64, 0.15], ["Ge", -4.22, -0.03, 0.15], ["Ge", -2.12, -1.22, -3.47], ["Ge", 2.03, 1.17, 3.75]]}}}, "notes": {"on all the methods": ["Charges from +3 to −3 were calculated, in a supercell of 50 atoms whose images lie 10.8 Å apart. There, at one mean-value k-point, away from Γ, VASP relaxed 66 defect structures with PBEsol, and then, with r²SCAN+rVV10, the best at each charge that the defect held. A relaxation stops, often at its first step in the second functional, once it is predicted to gain under 4 meV more in the first or 8 meV in the second (16 after its first step), and that gain is counted. One that runs out of steps may have up to 50 meV left. The size correction (after Kumagai and Oba) uses a static permittivity of 39 to 106 by axis. Of the structures in PBEsol, 20 began from random distortions, at charges of 0, −1 and −3, and seven of these came to no usable end. Where PBEsol left other forms near the best there, the lowest few were relaxed in r²SCAN+rVV10 too. That stage found no clearly lower state that is counted.", "Only the nearest neighbours are listed, so longer bonds may be left out.", "Every value leaves out spin–orbit coupling, which in r²SCAN+rVV10 narrows the host's gap by 0.10 eV (20%).", "The host was relaxed with its symmetry kept. On a coarser k-mesh that both codes took, VASP's gap with the supercell's PAW files differs from our DFT code's in HSE06 by −0.020 eV (−2.7%), and in DD-RSH-CAM by +0.030 eV (+5.5%).", "DD-RSH-CAM's share of exact exchange comes from the electronic permittivity in r²SCAN, and wasn't made self-consistent. Fitted to the screening in the random-phase approximation on r²SCAN's bands, its inverse range is 1.21 Å⁻¹.", "The search can still miss a lower structure. In 91 settled defects of a random sample, twelve further random starting structures at each charge that they held lowered the least energy at some Fermi level by over 0.1 eV in 11, in r²SCAN's first supercell. The median of those falls was 0.4 eV (17% of the gap), and the largest 1.9 eV. Counting unstable charges too, 27 of 424 states fell by over 0.1 eV. This record's values include no such further random structures.", "To scale any error here, 0.1 eV is 14% of this crystal's gap in HSE06. The tests and other runs of ours that the methods' notes cite mostly used earlier builds of the programs."], "on r²SCAN+rVV10": ["Aligned by the mean electrostatic potential, HSE06's valence-band top lies 0.11 eV below r²SCAN+rVV10's, and its conduction-band bottom 0.09 eV above r²SCAN+rVV10's, whose gap is 0.52 eV with the supercell's settings. Unless it is said below, a deep level stays put while those edges move, so its depth changes by that edge's shift.", "With r²SCAN+rVV10, VASP also relaxed the states that are stable or nearly so in a larger supercell, of 100 atoms whose images lie 14.0 Å apart, and corrected them likewise. That changed their energies by −0.07 eV at 0 and −0.05 eV at −1. In that cell they and the perfect crystal were last relaxed with four k-points in place of one, which by itself changed their energies by up to 0.02 eV, except that a state with a trapped or a widely spread carrier kept one, and takes that change from a state without it. One k-point had distorted the perfect crystal there, by 0.06 Å (root mean square), which the four undid. The first supercell keeps such a distortion, of 0.04 Å in r²SCAN+rVV10, so its structures are less sure. The results include those changes, while the structures are the first cell's. Any other charge takes the change of the nearest one that was repeated. Counting from the valence-band top, the first cell alone gave no level in the gap.", "The defect is neutral at every Fermi level, with no level in the gap. No negative state was found to be stable in the gap (though the crossing (0/−1) lies only 0.25 eV inside the conduction band).", "At a charge of 0, with five unpaired electrons and 95% of the atoms' spin on one Mn, it has 6 Te at 2.86 to 3.09 Å, where Ge had 6 Te at 2.81 to 3.23 Å.", "Where Mn has a partly filled d or f shell, its levels are less sure, since r²SCAN misplaces such a shell.", "No formation energy is given at a charge of +3, where the spin that lay lowest in PBEsol had some of its charge in a band, so that the one that was kept may be an excited state.", "At a charge of −1 and −3, where it isn't stable, the last carriers may be the band's own, which only so small a cell holds near the defect.", "The chemical potentials rest on energies at 0 K in r²SCAN+rVV10, by our DFT code, of the elements, the host and any competing phases, each relaxed within its symmetry and searched for lower magnetic states in small cells. Those phases were picked from lists of known and predicted crystals by earlier calculations and learned potentials' estimates, so one may have been missed. Unmeasured cells that seem to be only the host with a little of the guest weren't counted.", "The potentials depend on a compound of which our lists have no measured structure. If it isn't really so stable, the defect would usually cost less."], "on HSE06": ["Our DFT code then relaxed the perfect cell and five of the defect's structures in HSE06, on the same lattice but without dispersion forces. The perfect cell's atoms moved by up to 0.01 Å, which gained 0.01 eV, and the defect's structures were given the same moves beforehand. The valence-band top and the gap of 0.72 eV are HSE06's by our DFT code for the crystal's own cell, whose atoms were relaxed likewise, but on a k-mesh and with its symmetry kept. That hardly changed the gap.", "At each structure's end our DFT code searched for a lower electronic state, with the net spin free. The atoms were held in that search, so it can miss a state that is lower only once they have moved. At a charge of −1 the state that counts is that search's, with six unpaired electrons, and lies 0.10 eV below the state with four unpaired electrons from which the search began, which is part of its gain on relaxing.", "With r²SCAN+rVV10, VASP also relaxed the states that are stable or nearly so in a larger supercell, of 100 atoms whose images lie 14.0 Å apart, and corrected them likewise. That changed their energies by −0.07 eV at 0 and −0.05 eV at −1. In that cell they and the perfect crystal were last relaxed with four k-points in place of one, which by itself changed their energies by up to 0.02 eV, except that a state with a trapped or a widely spread carrier kept one, and takes that change from a state without it. One k-point had distorted the perfect crystal there, by 0.06 Å (root mean square), which the four undid. The first supercell keeps such a distortion, of 0.04 Å in r²SCAN+rVV10, so its structures are less sure. HSE06 wasn't run in that cell, and its energies at those charges are given the same changes. Any other charge takes the change of the nearest one that was repeated.", "The defect is neutral at every Fermi level, with no level found in the gap. No positive state was found to be stable in the gap. No negative state was found to be stable in the gap (though the crossing (0/−1) lies only 0.13 eV inside the conduction band).", "Counting from the valence-band top, the study from r²SCAN+rVV10's energies, in the same gap, has no level in the gap.", "At a charge of 0, with five unpaired electrons and 92% of the atoms' spin on one Mn, it has 6 Te at 2.85 to 3.10 Å, where Ge had 6 Te at 2.81 to 3.24 Å.", "In HSE06 some of the charge is in a band at a charge of +3, so that state is left out.", "The defect's own relaxation in HSE06 gained 0.01 eV at 0, 0.12 eV at −1 and 0.03 eV at −3.", "Where Mn has a partly filled d or f shell, its levels are less sure, since its starting structures and spins come from semilocal functionals, and a hybrid too can misplace such a shell."], "on DD-RSH-CAM": ["Our DFT code then relaxed the perfect cell and five of the defect's structures in DD-RSH-CAM, on the same lattice but without dispersion forces. The perfect cell's atoms moved by up to 0.01 Å, which gained 0.01 eV, and the defect's structures were given the same moves beforehand. The valence-band top and the gap of 0.54 eV are DD-RSH-CAM's by our DFT code for the crystal's own cell, whose atoms were relaxed likewise, but on a k-mesh and with its symmetry kept. That narrowed the gap by 0.01 eV. DD-RSH-CAM's share of exact exchange falls from 100% at short range to 3% at long range, which is the inverse of the crystal's electronic permittivity, and is half way between at 0.4 Å.", "At each structure's end our DFT code searched for a lower electronic state, with the net spin free. The atoms were held in that search, so it can miss a state that is lower only once they have moved. For the states that count it found none more than 0.03 eV lower.", "With r²SCAN+rVV10, VASP also relaxed the states that are stable or nearly so in a larger supercell, of 100 atoms whose images lie 14.0 Å apart, and corrected them likewise. That changed their energies by −0.07 eV at 0 and −0.05 eV at −1. In that cell they and the perfect crystal were last relaxed with four k-points in place of one, which by itself changed their energies by up to 0.02 eV, except that a state with a trapped or a widely spread carrier kept one, and takes that change from a state without it. One k-point had distorted the perfect crystal there, by 0.06 Å (root mean square), which the four undid. The first supercell keeps such a distortion, of 0.04 Å in r²SCAN+rVV10, so its structures are less sure. DD-RSH-CAM wasn't run in that cell, and its energies at those charges are given the same changes. Any other charge takes the change of the nearest one that was repeated.", "The defect is neutral at every Fermi level, with no level found in the gap. No positive state was found to be stable in the gap. No negative state was found to be stable in the gap (though the crossing (0/−1) lies only 0.26 eV inside the conduction band).", "Counting from the valence-band top, the study from r²SCAN+rVV10's energies, in HSE06's gap of 0.7 eV, has no level in the gap.", "At a charge of 0, with five unpaired electrons and 95% of the atoms' spin on one Mn, it has 6 Te at 2.90 to 3.10 Å, where Ge had 6 Te at 2.82 to 3.22 Å.", "In DD-RSH-CAM some of the charge is in a band at a charge of +3, so that state is left out.", "The defect's own relaxation in DD-RSH-CAM gained 0.02 eV at 0, 0.03 eV at −1 and 0.02 eV at −3.", "Where Mn has a partly filled d or f shell, its levels are less sure, since its starting structures and spins come from semilocal functionals, and a hybrid too can misplace such a shell."]}, "run_times": ["HSE06 single point, with a search for lower states, in our DFT code (50 atoms): 210 s on 8 vCPUs (AMD EPYC).", "HSE06 relaxation, with a search for lower states, in our DFT code, 6 runs (50 atoms): 145 to 5,531 s each on 8 vCPUs (AMD EPYC, Intel Xeon).", "HSE06 band edges of the host in our DFT code, 2 runs (2 atoms): 7 to 10 s each on 16 vCPUs (AMD EPYC).", "HSE06 relaxation of the host's own cell in our DFT code (2 atoms): 12 s on 8 vCPUs (AMD EPYC).", "DD-RSH-CAM single point, with a search for lower states, in our DFT code (50 atoms): 655 s on 8 vCPUs (Intel Xeon).", "DD-RSH-CAM relaxation, with a search for lower states, in our DFT code, 6 runs (50 atoms): 491 to 2,143 s each on 8 vCPUs (AMD EPYC, Intel Xeon).", "DD-RSH-CAM band edges of the host in our DFT code, 2 runs (2 atoms): 10 to 13 s each on 16 vCPUs (AMD EPYC).", "DD-RSH-CAM relaxation of the host's own cell in our DFT code (2 atoms): 9 s on 8 vCPUs (AMD EPYC).", "HSE06 single point of a reference in our DFT code, 2 runs (2 to 29 atoms): 18 to 716 s each on 8 vCPUs (AMD EPYC).", "r²SCAN+rVV10 single point, with a search for lower states, in our DFT code, 2 runs (50 atoms): 110 to 200 s each on 8 vCPUs (AMD EPYC, Intel Xeon).", "r²SCAN+rVV10 single point of a reference in our DFT code, 2 runs (2 to 29 atoms): 4 to 79 s each on 8 vCPUs (AMD EPYC)."]}